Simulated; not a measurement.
{"formula": "HC(NH2)2SnI3", "space_group": "Amm2", "property": "spin–orbit splittings at the band edges", "method": {"name": "r²SCAN with spin–orbit coupling", "program": "dft", "known_error": "In our tests on 11 semiconductors with no atom heavier than tellurium, r²SCAN's split-off energies were typically 5% under the measured ones (in Carrier and Wei, arXiv:cond-mat/0403409), while its gaps are usually too narrow, and its spin splittings have had only one test against measurement (Sakano et al., arXiv:1205.3005)."}, "notes": ["The bands, and so the gap, were made self-consistent with spin–orbit coupling, with no atom moved.", "Coordinates of k are in the reciprocal axes of the conventional cell.", "The remaining notes are on the crystal's structure and ground state.", "With spin–orbit coupling a gap in r²SCAN is usually too narrow, so it needn't be nearer the real one than the gap without."], "caution": "Some of these results are doubtful; see the notes after them.", "structure": {"cell": {"a": 6.483, "b": 8.69, "c": 9.141}, "sites": [["Sn", "2a", 0, 0, 0], ["C", "2b", 0.5, 0, 0.475], ["N", "4c", 0.3226, 0, 0.5421], ["H", "2b", 0.5, 0, 0.3562], ["H", "4c", 0.1925, 0, 0.4817], ["H", "4c", 0.3104, 0, 0.6525], ["I", "2b", 0.5, 0, -0.015], ["I", "4d", 0, 0.2431, 0.2781]], "relaxed_in": "r²SCAN", "starting_structure": "a calculated one from the Materials Project"}, "values": {"r²SCAN_gap_without_the_coupling_eV": 0.82, "r²SCAN_gap_with_the_coupling_eV": 0.55, "valence_top_at": "near k = (0.48, 0, 1)", "conduction_bottom_at": "near k = (0.47, 0, 1)", "valence_spin_splitting_meV": 53, "valence_spin_splitting_coefficient_α_eV_Å": 1.4, "conduction_split_off_energy_eV": 0.43, "conduction_spin_splitting_meV": 110, "conduction_spin_splitting_coefficient_α_eV_Å": 2.3}, "measured": ["The measured band gap is 1.41 eV, at an unstated temperature, taken here to be of the form with space group Amm2 (quoted by Hoefler et al., Monatshefte für Chemie, 2017).", "A measured gap includes the effects of vibrations and of spin–orbit coupling, which usually narrow it, and an optical one is lower again by the exciton's binding. Where the gap is indirect, a value that isn't said to be direct or indirect may be the lowest direct gap."], "ground_state": {"method": "r²SCAN", "program": "dft", "energy_above_hull_meV_per_atom": 58, "magnetic_order": "none"}, "notes_on_the_results": {"notes": ["r²SCAN's gap with the coupling, 0.55 eV, is well under HSE06's, 1.06, which can make the spin splittings many times too large.", "Without the coupling, the conduction edge at the zone-boundary point k = (0.5, 0, 1) has three levels within 293 meV. With it, the second pair of levels there lies 401 meV higher than the first, and the third 558 meV higher. That fits one threefold level which the crystal field has split, with a split-off energy of 429 meV, though the levels' orbitals weren't examined.", "Without the coupling, the valence edge isn't a threefold level that lies clear of the other bands, so it gets no split-off energy.", "Spins at the valence edge: the band's two branches lie 53 meV apart. The edge lies 0.020 Å⁻¹ from the zone-boundary point k = (0.5, 0, 1), where time reversal makes them meet, and 12 meV higher than the band there. Near that point they part by 2αk, with a linear coefficient α of 1.40 eV Å along [1 0 0], 0.56 along [0 1 0], and next to nothing at right angles to both. The spins mix Rashba's pattern with Dresselhaus's. Their component along any one axis makes up at most 87% of their squared length, with each direction of k weighted by its splitting squared. Rashba's pattern makes up 84% of the spins' squared length, with the same weights.", "Spins at the conduction edge: the band's two branches lie 110 meV apart. The edge lies 0.025 Å⁻¹ from the zone-boundary point k = (0.5, 0, 1), where time reversal makes them meet, and 30 meV lower than the band there. Near that point they part by 2αk, with a linear coefficient α of 2.34 eV Å along [1 0 0] and next to nothing across it. The spins keep mostly to one axis, along [0 1 0]. Their component along it makes up 100% of their squared length, with each direction of k weighted by its splitting squared. Rashba's pattern makes up 50% of the spins' squared length, with the same weights.", "The remaining notes are on the crystal's structure and ground state.", "At its size, the gap in r²SCAN is typically 20 to 40% too narrow, by our tests, and can be under half the real one."]}, "run_times": {"this_property": ["r²SCAN+SOC single point with band energies (12 atoms, 54 k-points, with a search for the band edges over many further k-points): 35 s on 16 vCPUs (AMD EPYC)."]}}